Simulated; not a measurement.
{"formula": "CaPdSi", "space_group": "P2_1/c", "property": "band gap", "method": {"name": "HSE06, without phonons or spin–orbit coupling", "program": "dft", "known_error": "In our tests HSE06 closed several narrow gaps, of up to 0.3 eV, and an optical one of 0.75 eV. A zero can also be false where the real crystal has a lower symmetry."}, "caution": "The crystal's structure or ground state is in some doubt; see the notes after the results.", "structure": {"cell": {"a": 5.883, "b": 5.756, "c": 7.765, "beta": 116.55}, "sites": [["Ca", "4e", 0.2039, 0.1286, 0.3847], ["Pd", "4e", 0.3861, 0.6122, 0.312], ["Si", "4e", 0.2186, 0.619, 0.5465]], "relaxed_in": "r²SCAN", "starting_structure": "a calculated one from the Materials Project"}, "values": {"band_gap_eV": 0.0}, "ground_state": {"method": "r²SCAN", "program": "dft", "energy_above_hull_meV_per_atom": 7, "band_gap_eV": 0.0, "magnetic_order": "none"}, "notes_on_the_results": {"notes": ["The remaining notes are on the crystal's structure and ground state.", "Learned potentials relaxed some other structures of this formula and put them higher, and DFT didn't calculate them, so one may still be lower."]}, "run_times": {"this_property": ["HSE06 single point with band energies (12 atoms, 80 k-points, bands at 6 k-points): 14 min on 16 vCPUs (Intel Xeon)."]}}